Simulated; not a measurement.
{"formula": "Ce4Fe3B6", "space_group": "R-3m", "property": "Bader charges", "method": {"name": "r²SCAN, with Bader's analysis of the density", "program": "our DFT code", "known_error": "In our tests on over 100 crystals, our DFT code's and VASP's mean charges of an element differed by 0.01 e in the median, and by about 0.3 e at most, in perchlorates, where our DFT code's match a calculation with all the electrons."}, "notes": ["Sites are numbered by element in the order of the structure's list, and are given only where an element's atoms differ by 0.05 e or more.", "A Bader charge is not an oxidation state: in a salt it's usually smaller, and in an alloy it also counts how the atoms share the space.", "Our own script averages the atoms' charges, and gives any maximum of the density on a bond between two like atoms of a non-metal or metalloid to those atoms.", "Electrons between the atoms, as in an electride, count as an atom's unless the density has a maximum there.", "The remaining notes are on the crystal's structure and ground state.", "r²SCAN leaves the 4f electron of trivalent Ce at the Fermi level, which can make an insulator a metal. A partly filled 4f shell has several states in r²SCAN, and a calculation can end in one that is up to 0.1 eV per atom above the lowest. r²SCAN puts the magnetic metals Cr, Fe and Co too low in energy beside many of their compounds, so one that has been made can seem unstable, most of all where that element is among its competing phases.", "r²SCAN can give a metal moments that are too large, or that the real one lacks, and can choose the wrong order."], "structure": {"cell": {"a": 5.264, "c": 22.427}, "sites": [["Ce", "6c", 0, 0, 0.2591], ["Ce", "6c", 0, 0, 0.4071], ["Fe", "3a", 0, 0, 0], ["Fe", "6c", 0, 0, 0.1117], ["B", "18g", 0.3319, 0, 0.5]], "relaxed_in": "r²SCAN", "starting_structure": "a calculated one from the Materials Project"}, "values": {"mean_charges_e": {"Ce": 0.99, "Fe": -0.27, "B": -0.52}, "charges_of_unlike_sites_e": {"Fe1": -0.67, "Fe2": -0.08}, "mean_basin_volumes_Å3": {"Ce": 20.6, "Fe": 16.3, "B": 8.0}}, "ground_state": {"method": "r²SCAN", "program": "our DFT code", "energy_above_hull_meV_per_atom": 18, "magnetic_order": "antiferromagnetic"}, "run_times": {"this_property": ["Our DFT code, r²SCAN single point with Bader charges (26 atoms, 392 k-points, spin-polarised): 1.7 min on 16 vCPUs (AMD EPYC)."]}}